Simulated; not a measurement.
{"formula": "HfCoIr", "space_group": "Imma", "property": "plasma frequency and Fermi velocity", "method": {"name": "r²SCAN", "program": "The DFT code and BoltzTraP2 26.3.1", "known_error": "In our tests on 28 metals, its plasma frequencies missed the measured ones by 13% in the median and were mostly too high, most of all in the magnets Fe and FeSn, at 1.7 and 2.6 times the measured."}, "notes": ["BoltzTraP2 interpolated the bands from 330 irreducible k-points. The sums over the Fermi surface are at 300 K, without spin–orbit coupling. The plasma frequency is Drude's, unscreened. All electrons are taken to have one mean free path λ, which isn't calculated. Correlations that make electrons heavier are left out.", "These are the figures of the magnetic order that is given, and can change much with that order.", "The remaining notes are on the crystal's structure and ground state.", "r²SCAN puts the magnetic metals Cr, Fe and Co too low in energy beside many of their compounds, so one that has been made can seem unstable, most of all where that element is among its competing phases.", "r²SCAN can give a metal moments that are too large, or that the real one lacks, and can choose the wrong order."], "values": {"plasma_frequency_eV": 3.15, "rms_fermi_velocity_1e5_m_per_s": 3.6, "resistivity_times_mean_free_path_1e-16_ohm_m2": 19.4, "lowest_plasma_frequency_eV": 2.68, "highest_plasma_frequency_eV": 3.45, "resistivity_times_mean_free_path_along_best_axis_1e-16_ohm_m2": 16.9, "resistivity_times_mean_free_path_along_worst_axis_1e-16_ohm_m2": 27.0, "spin_polarisation_of_current_percent": 13}, "structure": {"cell": {"a": 4.863, "b": 5.328, "c": 7.065}, "sites": [["Hf", "4e", 0, 0.25, 0.6181], ["Co", "4c", 0.25, 0.25, 0.25], ["Ir", "4a", 0, 0, 0]], "relaxed_in": "r²SCAN", "starting_structure": "a calculated one from the Alexandria database"}, "ground_state": {"method": "r²SCAN", "program": "dft", "energy_above_hull_meV_per_atom": 89, "magnetic_order": "ferromagnetic"}, "notes_on_the_results": {"notes": ["The plasma frequency is 3.45 eV along a, 3.27 along b and 2.68 along c, with a root mean square of 3.15.", "The resistivity times λ is 16.9 × 10⁻¹⁶ Ω m² along b, 17.0 along a and 27.0 along c, with a harmonic mean of 19.4.", "The mean plasma frequency is 2.37 eV for the majority spin and 2.08 eV for the minority spin, which add in squares. In these sums the two spins have 0.19 and 0.26 states per eV and atom, with root-mean-square velocities of 4.19 and 3.10 × 10⁵ m/s. With one relaxation time, the current's spin polarisation is 13%, in favour of the majority spin."]}, "run_times": {"this_property": ["r²SCAN single point with band energies, 3 runs (6 atoms, 1,024 k-points, spin-polarised): from 30 s (bands at 140 k-points) to 49 s (bands at 320 k-points) on 16 vCPUs (Intel Xeon), summing to 2.1 min.", "BoltzTraP2, band interpolation and Boltzmann transport, 2 runs (6 atoms, 11 bands): 5 s (330 irreducible k-points) and 6 s (140 irreducible k-points) on 4 vCPUs (AMD EPYC).", "Together these used 35 vCPU-minutes."]}}